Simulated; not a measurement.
{"formula": "K4SnO4", "space_group": "P-1", "property": "point defect", "of": {"defect": "interstitial K"}, "method": {"name": "HSE06 supercell at one k-point, with the atoms held where r²SCAN left them after a search in PBEsol, and corrected for its size", "program": "VASP 6.6.1, with our DFT code for the band gap and the permittivities, and pydefect 0.10.1 for the correction"}, "notes": ["Charges from +1 to −1 were calculated, in a supercell of 54 atoms whose images lie 10.7 Å apart. There, at one mean-value k-point, away from Γ, VASP relaxed six defect structures with PBEsol, and then, with r²SCAN, the best at each charge that the defect held. A relaxation stops, often at its first step in the second functional, once it is predicted to gain under 4 meV more in the first or 8 meV in the second, and that gain is counted. One that runs out of steps may have up to 50 meV left. The size correction (after Kumagai and Oba) uses a static permittivity of 6.7 to 8.1 by axis.", "Only its likeliest places were calculated, so a lower one may have been missed. Only the nearest neighbours are listed, so longer bonds may be left out.", "The remaining notes are on the crystal's structure and ground state.", "The gap in r²SCAN is typically 20 to 30% too narrow, by our tests."], "caution": "Some of these results are doubtful; see the notes after them.", "structure": {"cell": {"a": 6.502, "b": 6.516, "c": 9.736, "alpha": 71.77, "beta": 79.76, "gamma": 67.15}, "sites": [["K", "2i", 0.2224, 0.4604, 0.1157], ["K", "2i", 0.2417, 0.2622, 0.5258], ["K", "2i", 0.2573, 0.9129, 0.3314], ["K", "2i", 0.2746, 0.0112, 0.9409], ["Sn", "2i", 0.2785, 0.6549, 0.7467], ["O", "2i", 0.0327, 0.7964, 0.8787], ["O", "2i", 0.1324, 0.66, 0.585], ["O", "2i", 0.4641, 0.3419, 0.8544], ["O", "2i", 0.4679, 0.8468, 0.6921]], "relaxed_in": "r²SCAN", "starting_structure": "a measured one from the Crystallography Open Database"}, "values": {"host_band_gap_eV": 4.01, "stable_charges": [1, 0], "transition_levels": [{"charges": "+1/0", "above_valence_band_eV": 3.89, "below_conduction_band_eV": 0.12, "kind": "shallow donor"}]}, "ground_state": {"method": "r²SCAN", "program": "our DFT code", "energy_above_hull_meV_per_atom": 0, "magnetic_order": "none"}, "notes_on_the_results": {"notes": ["VASP then ran HSE06 on two of the defect's structures and on the perfect cell, with the atoms held. Those are the states that were stable in r²SCAN or might become so, and the hybrid hasn't tested any other charge. The valence-band top is the perfect cell's highest level, moved by r²SCAN's step from its k-point to the true top, and the gap of 4.0 eV is HSE06's by our DFT code. These values leave out spin–orbit coupling, which hardly changes the ground state's gap.", "As the Fermi level rises through the gap, the defect's charge goes from +1 to 0. (+1/0) is shallow: no deeper state of its electron was found, and a hydrogen-like model with a calculated band mass of 0.47 free-electron masses binds it by roughly 0.12 eV. No negative state was found to be stable in the gap.", "Counting from the valence-band top, the study from r²SCAN's energies, in the same gap, has (+1/0) shallow, about 0.12 eV from the conduction-band bottom by a hydrogen-like model.", "At a charge of +1, it has 4 O at 2.66 to 2.87 Å and 4 K at 2.88 to 3.19 Å, and 2 K atoms have moved 0.6 to 0.8 Å away from it.", "In HSE06 some of the charge is in a band at a charge of 0, so that state is left out.", "These further numbers aren't settled. A state at a charge of 0 isn't counted, since some of the charge is in a band. If it is counted, then by HSE06's own states, at +1 and 0, (+1/0) lies 0.22 eV inside the conduction band. The energy of so spread an electron depends on the cell. At its one k-point, the perfect crystal's lowest empty level lies 0.48 eV above the conduction-band bottom, and the electron gains up to 0.12 eV by exchange with itself.", "A shallow level's depth isn't the hybrid's own, since the model takes its mass and permittivity from the study in r²SCAN. HSE06 often makes so wide a gap too narrow, by a few tenths of an eV or, in the widest, by over 2 eV, so levels may lie further from one edge or both than is given, and one just inside the true gap may be missed."], "on_the_method": {"known_error": "This sort of defect wasn't checked systematically, but donors' levels deeper than 0.1 eV were 0.3 eV from measured ones on average, and anion vacancies' 0.5 eV."}}, "run_times": {"this_property": ["Our DFT code, r²SCAN single point (18 atoms, 32 k-points): 11 s on 4 vCPUs (AMD EPYC 9R14).", "Our DFT code, HSE06 single point with band energies (18 atoms, 32 k-points, bands at 1 k-point): 6.8 min on 16 vCPUs (AMD EPYC).", "Our DFT code, r²SCAN single point with band energies (18 atoms, 60 k-points, bands at 4 k-points): 9 s on 16 vCPUs (AMD EPYC).", "Our DFT code, r²SCAN DFPT Γ-point phonons, permittivity and Born charges with their ground state (18 atoms, 32 k-points, further k-points of its own for the field's response): 52 s on 16 vCPUs (AMD EPYC).", "pydefect, finite-size charge corrections, 7 runs: 2 to 3 s each on 4 vCPUs, summing to 15 s.", "Its runs, timed or not, include those on the perfect crystal, and the semilocal search for the defect's structures."]}}